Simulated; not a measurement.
{"formula": "TbTaO4", "space_group": "C2/c", "property": "point defect", "of": {"defect": "interstitial Ta"}, "method": {"name": "r²SCAN supercell at one k-point, searched from several starting structures in PBEsol, relaxed in VASP, given its energies by single points in our DFT code, corrected for its size, and set against HSE06's band edges", "program": "VASP 6.6.1 for the supercells' structures, with our DFT code for their energies, our DFT code for the band edges and the permittivity, and pydefect 0.10.1 for the correction", "known_error": "This sort of defect wasn't checked systematically, but donors' levels deeper than 0.1 eV were 0.4 eV from measured ones on average, and anion vacancies' 0.6 eV; formation energies were 0.5 eV off for Schottky and Frenkel pairs, nearly all in halides, and a like calculation of neutral oxygen vacancies was 0.8 eV off. All those tests but the oxygen vacancies' had VASP's energies for the supercells, and not our DFT code's. The cells weren't relaxed again in our DFT code, which would usually change the energies only slightly. A capture's relaxation and emission peak are more sensitive to that."}, "notes": ["Charges from +5 to −1 were calculated, in a supercell of 60 atoms whose images lie 9.9 Å apart. There, at one mean-value k-point, away from Γ, VASP relaxed 18 defect structures with PBEsol, and then, with r²SCAN, the best at each charge that the defect held. A relaxation stops, often at its first step in the second functional, once it is predicted to gain under 4 meV more in the first or 8 meV in the second, and that gain is counted. One that runs out of steps may have up to 50 meV left. The size correction (after Kumagai and Oba) uses a static permittivity of 13 to 30 by axis.", "The competing phases have Tb only as trivalent, so a real phase with another valence could raise the defect's least cost.", "The remaining notes are on the crystal's structure and ground state.", "Tb is calculated as trivalent, with its 4f electrons held in the core, so their moment and levels are left out. Its PAW file is pslibrary's, regenerated with an added f projector that was set by agreement with VASP.", "Tb's filled 4f level can really lie above the anions' bands, and narrow the gap greatly.", "The gap in r²SCAN is usually too narrow, unless a real 4f level lies inside it.", "The ground state's values with spin–orbit coupling are our DFT code's without it, plus the changes that VASP finds in r²SCAN, since our DFT code can't add it with our PAW files that hold 4f electrons in the core."], "caution": "Some of these results are doubtful; see the notes after them.", "structure": {"cell": {"a": 7.01, "b": 10.995, "c": 5.07, "beta": 130.61}, "sites": [["Tb", "4e", 0, 0.1313, 0.25], ["Ta", "4e", 0, 0.6017, 0.25], ["O", "8f", 0.1564, 0.2905, 0.6602], ["O", "8f", 0.2421, 0.4686, 0.21]], "relaxed_in": "r²SCAN", "starting_structure": "a calculated one from the Materials Project"}, "values": {"host_band_gap_eV": 5.71, "stable_charges": [5, 3, 2, 1, 0, -1], "further_charges_may_be_stable": true, "transition_levels": [{"charges": "+5/+3", "above_valence_band_eV": 3.04, "below_conduction_band_eV": 2.67}, {"charges": "+3/+2", "above_valence_band_eV": 3.65, "below_conduction_band_eV": 2.05}, {"charges": "+2/+1", "above_valence_band_eV": 3.67, "below_conduction_band_eV": 2.03}, {"charges": "+1/0", "above_valence_band_eV": 4.43, "below_conduction_band_eV": 1.28}, {"charges": "0/-1", "above_valence_band_eV": 4.75, "below_conduction_band_eV": 0.96}], "formation_energy_with_fermi_level_at_valence_band_top_eV": {"+5": -12.85, "+4": -9.81, "+3": -6.78, "+2": -3.13, "+1": 0.54, "0": 4.97, "-1": 9.72}, "formation_energy_with_fermi_level_in_mid_gap_eV": 1.41, "growth_for_these_energies": {"favours_the_defect": "most", "chemical_potentials_from_elements_at_0_K_eV": {"Ta": 0.0}, "in_equilibrium_with": ["elemental Ta"]}, "opposite_growth": {"chemical_potentials_from_elements_at_0_K_eV": {"Ta": -8.91}, "in_equilibrium_with": ["O₂ gas at 1000 K and 1 bar", "solid Tb₃TaO₇ from the Materials Project"], "adds_to_formation_energy_eV": 8.91}, "unpaired_electrons": {"+5": 0, "+3": 0, "+2": 1, "+1": 0, "0": 1, "-1": 0}, "capture_of_a_carrier": {"charge_before": 3, "captures": "hole", "zero_phonon_line_eV": 3.03, "relaxation_energy_eV": 0.89, "mean_phonon_energy_meV": 54, "huang_rhys_factor": null, "classical_barrier_to_nonradiative_capture_eV": null, "emission_peak_if_radiative_eV": 2.14, "emission_width_at_300_K_eV": 0.58}}, "ground_state": {"method": "r²SCAN", "program": "our DFT code", "energy_above_hull_meV_per_atom": 0, "magnetic_order_without_4f_moments": "none"}, "notes_on_the_results": {"notes": ["Aligned by the mean electrostatic potential, HSE06's valence-band top lies 0.71 eV below r²SCAN's, and its conduction-band bottom 0.35 eV above r²SCAN's, whose gap is 4.64 eV with the supercell's settings. These values leave out spin–orbit coupling, which narrows the ground state's gap by 0.04 eV. The 4f electrons of Tb are held in the core, so any band edge, level or trapping that they would bring is left out. Unless it is said below, a deep level stays put while those edges move, so its depth changes by that edge's shift.", "The formation energies and levels are from single points in our DFT code with r²SCAN, at the same k-point, on the structures that VASP relaxed: the perfect cell's and the defect's at charges of +5, +4, +3, +2, +1, 0 and −1. The elements' energies are our DFT code's too, as the chemical potentials are. The structures, the spins, the orbitals that decide which states count and the relaxation that follows a capture are VASP's. So are r²SCAN's own gap and band edges above, and the energy by which the perfect crystal traps a carrier, which therefore compares only roughly with the energies here. Our DFT code holds the 4f electrons of Tb in the core too, with an f projector that was set by agreement with VASP.", "The level (+5/+3) takes more than one electron at once, but there the charge +4 lies 0.01 eV higher, so near that a negative U isn't shown.", "At a charge of +3, it has 6 O at 1.96 to 2.26 Å. At a charge of +2, with one unpaired electron and 73% of the atoms' spin on two Ta, it has 6 O at 2.00 to 2.28 Å. At a charge of +1, it has 6 O at 2.04 to 2.28 Å. At a charge of +5, it has 6 O at 1.87 to 2.04 Å, and one Ta atom has moved 0.9 Å away from it. At a charge of 0, with one unpaired electron and 82% of the atoms' spin on three Ta, it has 6 O at 2.10 to 2.25 Å.", "At a charge of +3 the defect can capture a hole from the valence-band top, which frees 3.03 eV. The atoms then move, by 4.3 amu^½ Å in mass-weighted distance, and give 0.89 eV to phonons, so the emission peaks at 2.14 eV. Of that relaxation, 0.22 eV is the correction for the cell's size, mostly for the ions' polarisation beyond it. The motion and its forces are only those within the cell. By the forces that set off that motion, the phonons' mean energy is 54 meV. That makes the band 0.51 eV wide at half its height in the cold, and 0.58 eV at 300 K. The classical barrier to capture and the Huang–Rhys factor are too sensitive to the small forces that were left on the initial structure to be given. Any error in HSE06's gap passes into these energies. This capture is at the level (+4/+3), 3.03 eV above the valence-band top and 2.68 eV below the conduction-band bottom. That isn't among the levels above, since the state at a charge of +4 misses being stable by 0.01 eV where it comes nearest. In that state, with one unpaired electron and 59% of the atoms' spin on one Ta, it has 6 O at 1.98 to 2.09 Å. Stiff modes rule the phonons' mean energy, so a Huang–Rhys factor made from it would be a lower bound. This isn't the light of a transition within Ta's own d or f shells, which wasn't calculated. The hole is taken from its band's edge, though by this method it first traps itself in this crystal, by 0.45 eV, which would lower the zero-phonon line by as much. In our tests in GaN, this method's emission peaks were 0.15 to 0.9 eV too low.", "Where Ta has a partly filled d or f shell, its levels are less sure, since r²SCAN misplaces such a shell. A real Tb ion may take a hole itself, and turn tetravalent, so a state or level that has holes on other atoms may not be real. At a charge of +5 the correction for the cell's size is 3.7 eV. It takes the charge as a point, and hasn't been tested here at so high a charge, so what rests on that state is less sure than usual.", "O₂ is taken as no richer than at 1000 K and 1 bar, and all else is at 0 K. With the Fermi level less than 2.57 eV above the valence-band top its energy is below zero, so it would form until it had pushed the Fermi level back.", "The size correction reaches 3.7 eV, so the energy at a charge of +5, +4 and +3 is less sure. The charge +2 is stable by only 0.01 eV, which is within this method's error, so it may not be stable at all. Its structure at a charge of −1 isn't described here, and may differ by bonds that are broken or made. Each charge's spin was chosen at a k-point that splits degenerate levels, and in PBEsol unless another came close there, so a higher one may be the true one. Only its likeliest places were calculated, so a lower one may have been missed. Only the nearest neighbours are listed, so longer bonds may be left out. In such a compound of Ta, HSE06's gap may be too wide as well as too narrow, and the levels' depths err with it. The edges' error also passes into the formation energies of charged states, and of those with a shallow or localised carrier.", "Another form of this crystal is 4 meV per atom lower, so this one may be unstable to a distortion that this supercell can't hold."]}, "run_times": {"this_property": ["Our DFT code, r²SCAN single point (12 atoms, 75 k-points): 6 s on 4 vCPUs (AMD EPYC).", "Our DFT code, HSE06 single point with band energies (12 atoms, 45 k-points, bands at 5 k-points): 50 s on 16 vCPUs (AMD EPYC).", "Our DFT code, r²SCAN single point with band energies (12 atoms, 128 k-points, bands at 4 k-points): 6 s on 4 vCPUs (AMD EPYC).", "Our DFT code, r²SCAN DFPT Γ-point phonons, permittivity and Born charges with their ground state (12 atoms, 75 k-points, 144-point k-mesh for the field's response in a reduced basis, 672-point k-mesh for the sum of the electric susceptibility): 3.7 min on 16 vCPUs (AMD EPYC).", "pydefect, finite-size charge corrections, 24 runs: 2 to 3 s each on 4 vCPUs, summing to 49 s.", "Our DFT code, r²SCAN single point, 8 runs (1 k-point): from 5 s (60 atoms) to 19 s (61 atoms, spin-polarised) on 16 vCPUs (Intel Xeon), summing to 94 s.", "Its runs, timed or not, include those on the perfect crystal, and any on an element, but not those behind its hull of competing phases."]}}